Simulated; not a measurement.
{"formula": "CdZnTe2", "space_group": "P3m1", "property": "point defect", "of": {"defect": "Fe on Zn's site"}, "method": {"name": "r²SCAN+rVV10 supercell at one k-point, searched from several starting structures in PBEsol, corrected for its size, and set against HSE06's band edges", "program": "VASP 6.6.1, with our DFT code for the band edges and the permittivity, and pydefect 0.10.1 for the correction", "known_error": "Twenty-nine levels of Ti to Cu, nearly all in tetrahedral semiconductors, were 0.2 eV from measured ones on average, but both in gaps of over 3.5 eV were 0.8 too high; formation energies were 0.5 eV off for Schottky and Frenkel pairs, nearly all in halides, and a like calculation of neutral oxygen vacancies was 0.8 eV off."}, "notes": ["Charges from +4 to −2 were calculated, in a supercell of 48 atoms whose images lie 11.5 Å apart. There, at one mean-value k-point, away from Γ, VASP relaxed 34 defect structures with PBEsol, and then, with r²SCAN+rVV10, the best at each charge that the defect held. A relaxation stops, often at its first step in the second functional, once it is predicted to gain under 4 meV more in the first or 8 meV in the second, and that gain is counted. One that runs out of steps may have up to 50 meV left. The size correction (after Kumagai and Oba) uses a static permittivity of 10.1 to 10.5 by axis.", "Where Fe has a partly filled d or f shell, its levels are less sure, since r²SCAN misplaces such a shell.", "The remaining notes are on the crystal's structure and ground state.", "The gap in r²SCAN+rVV10 is typically 20 to 30% too narrow, by our tests.", "With spin–orbit coupling a gap in r²SCAN+rVV10 is usually too narrow, so it needn't be nearer the real one than the gap without."], "caution": "Some of these results are doubtful; see the notes after them.", "structure": {"cell": {"a": 4.434, "c": 7.355}, "sites": [["Cd", "1a", 0, 0, 0], ["Zn", "1b", "1/3", "2/3", 0.4924], ["Te", "1a", 0, 0, 0.3819], ["Te", "1b", "1/3", "2/3", 0.8508]], "relaxed_in": "r²SCAN+rVV10", "starting_structure": "a calculated one from the Alexandria database"}, "values": {"host_band_gap_eV": 1.69, "stable_charges": [1, 0, -1], "transition_levels": [{"charges": "+1/0", "above_valence_band_eV": 0.2, "below_conduction_band_eV": 1.49}, {"charges": "0/-1", "above_valence_band_eV": 1.42, "below_conduction_band_eV": 0.27}], "formation_energy_with_fermi_level_at_valence_band_top_eV": {"+1": 0.22, "0": 0.42, "-1": 1.83}, "formation_energy_with_fermi_level_in_mid_gap_eV": 0.42, "growth_for_these_energies": {"favours_the_defect": "most", "chemical_potentials_from_elements_at_0_K_eV": {"Fe": -0.1, "Zn": -0.96}, "in_equilibrium_with": ["the phases into which the crystal would decompose, in its place", "solid ZnTe from the Materials Project", "solid FeTe from the Materials Project"]}, "unpaired_electrons": {"+1": 5, "0": 4, "-1": 3}, "capture_of_a_carrier": {"charge_before": -1, "captures": "hole", "zero_phonon_line_eV": 1.42, "relaxation_energy_eV": 0.15, "mean_phonon_energy_meV": 14, "huang_rhys_factor": 10.5, "classical_barrier_to_nonradiative_capture_eV": 2.7, "emission_peak_if_radiative_eV": 1.27, "emission_width_at_300_K_eV": 0.21}}, "ground_state": {"method": "r²SCAN+rVV10", "program": "our DFT code", "energy_above_hull_meV_per_atom": 25, "magnetic_order": "none"}, "notes_on_the_results": {"notes": ["Aligned by the mean electrostatic potential, HSE06's valence-band top lies 0.23 eV below r²SCAN+rVV10's, and its conduction-band bottom 0.22 eV above r²SCAN+rVV10's, whose gap is 1.24 eV with the supercell's settings. These values leave out spin–orbit coupling, which narrows the ground state's gap by 0.27 eV. Unless it is said below, a deep level stays put while those edges move, so its depth changes by that edge's shift.", "At a charge of 0, with four unpaired electrons and 94% of the atoms' spin on one Fe, it has 4 Te at 2.63 to 2.69 Å, where Zn had 4 Te at 2.64 to 2.69 Å. At a charge of −1, with three unpaired electrons and 98% of the atoms' spin on one Fe, it has 4 Te at 2.64 Å, where Zn had 4 Te at 2.64 to 2.69 Å. At a charge of +1, with five unpaired electrons and 83% of the atoms' spin on one Fe, it has 4 Te at 2.58 to 2.66 Å, where Zn had 4 Te at 2.64 to 2.69 Å.", "These energies put the crystal 25 meV per atom above its competing phases of other formulas, which is within the functional's error, so it is taken as level with them, which narrows the chemical potentials' range or fixes them.", "At a charge of −1 the defect can capture a hole from the valence-band top, which frees 1.42 eV. The atoms then move, by 1.9 amu^½ Å in mass-weighted distance, and give 0.15 eV to phonons, so the emission peaks at 1.27 eV. Of that relaxation, 0.06 eV is the correction for the cell's size, mostly for the ions' polarisation beyond it. The motion and its forces are only those within the cell. By the forces that set off that motion, the phonons' mean energy is 14 meV, and so the Huang–Rhys factor is 11. That makes the band 0.11 eV wide at half its height in the cold, and 0.21 eV at 300 K. The two states' parabolas cross 2.7 eV up, which is the classical barrier to capture without light. Any error in HSE06's gap passes into these energies. Stiff modes rule the phonons' mean energy, so the Huang–Rhys factor is a lower bound. This isn't the light of a transition within Fe's own d or f shells, which wasn't calculated. In our tests in GaN, this method's emission peaks were 0.15 to 0.9 eV too low.", "The level (+1/0) lies inside r²SCAN's own valence band, and would leave the gap if it moved with that edge to HSE06's. An electron that might trap itself beside it wasn't sought. Only the nearest neighbours are listed, so longer bonds may be left out.", "The remaining notes are on the crystal's structure and ground state.", "Another structure of this formula, one from the Materials Project in space group I-42d, lies 22 meV per atom below the crystal."]}, "run_times": {"this_property": ["Our DFT code, r²SCAN single point, 2 runs (4 atoms): 3 s (75 k-points) and 6 s (375 k-points) on 4 vCPUs (AMD EPYC).", "Our DFT code, r²SCAN single point with band energies, 2 runs (4 atoms, 75 k-points): 4 s (bands at 7 k-points) and 7 s (bands at 68 k-points) on 4 vCPUs (AMD EPYC).", "Our DFT code, HSE06 single point (4 atoms, 144 k-points): 20 s on 16 vCPUs (AMD EPYC).", "Our DFT code, r²SCAN single point with band energies (4 atoms, 196 k-points, bands at 4 k-points): 6 s on 4 vCPUs (AMD EPYC).", "Our DFT code, r²SCAN DFPT Γ-point phonons, permittivity and Born charges with their ground state (4 atoms, 240 k-points, 756-point k-mesh for the density and further k-points of its own for the field's response): 38 s on 16 vCPUs (AMD EPYC).", "pydefect, finite-size charge corrections, 39 runs: 2 to 3 s each on 4 vCPUs, summing to 83 s.", "Its runs, timed or not, include those on the perfect crystal, and any on an element, but not those behind its hull of competing phases."]}}